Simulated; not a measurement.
{"material": "amorphous Ca₅₉Zr₂₀Mg₁₆P₅", "nominal_atomic_percent": {"Ca": 59.0, "Mg": 16.0, "P": 5.0, "Zr": 20.0}, "how_its_cells_were_made": "The learned potential PET-MAD-S 1.6 cooled 6 melts of about 100 atoms (starting temperature 1700 to 2100 K) at 19 to 23 K/ps, with its pressure corrected to DFT's, to 45% of their starting temperature, and then to 300 K in a few ps. VASP, in r²SCAN at one k-point, without spin, then relaxed each glass's atoms and volume at 0 K. So fast a quench leaves more disorder than a real glass has, and the composition may really crystallise or unmix.", "caution": "Some of these results are doubtful; see the notes after them.", "cell": "Number 5 of 6. One cell's values scatter about the glass's.", "atoms_in_the_cell": {"Ca": 58, "Mg": 16, "P": 4, "Zr": 20}, "structure": {"method": "A learned potential's quench, relaxed in r²SCAN by VASP.", "cubic_cell_side_angstrom": 14.93, "positions_angstrom": {"Ca": [[1.95, 13.47, 12.29], [13.37, 13.98, 13.54], [10.67, 5.01, 2.23], [6.03, 3.46, 9.84], [13.49, 6.38, 3.63], [3.11, 0.92, 8.89], [4.4, 2.67, 1.0], [6.63, 2.33, 6.1], [6.23, 14.39, 0.12], [9.49, 13.87, 6.17], [6.22, 13.68, 3.79], [9.24, 8.04, 14.38], [5.9, 13.92, 7.74], [7.23, 5.41, 0.93], [2.7, 1.53, 4.31], [4.85, 11.24, 13.53], [9.67, 4.62, 8.39], [12.13, 1.65, 8.31], [11.19, 2.84, 11.68], [13.88, 10.54, 11.62], [3.59, 4.62, 7.4], [4.81, 5.74, 12.91], [14.41, 13.35, 2.44], [7.94, 11.19, 0.68], [2.7, 8.91, 11.74], [13.88, 2.72, 3.43], [11.66, 11.33, 0.45], [9.69, 9.69, 6.54], [10.46, 2.52, 5.06], [0.11, 13.38, 8.62], [9.4, 10.88, 12.05], [8.79, 8.22, 9.53], [6.26, 13.76, 11.33], [11.66, 13.47, 10.23], [0.58, 10.85, 14.81], [6.66, 6.4, 6.68], [2.94, 13.63, 1.24], [10.68, 8.74, 2.89], [8.45, 5.63, 11.83], [14.81, 1.91, 11.26], [9.62, 14.3, 13.44], [10.47, 14.23, 2.45], [8.7, 0.91, 9.55], [13.33, 14.58, 5.57], [3.86, 1.74, 12.49], [11.74, 2.13, 0.31], [7.95, 2.03, 2.33], [3.07, 12.49, 5.46], [1.54, 5.43, 4.86], [4.83, 4.99, 3.83], [0.33, 2.81, 7.26], [1.86, 4.92, 10.45], [7.63, 2.49, 13.35], [0.7, 1.53, 0.21], [7.14, 8.51, 3.65], [3.18, 11.56, 9.29], [5.28, 7.45, 9.61], [13.02, 7.94, 14.62]], "Mg": [[11.9, 11.65, 4.25], [12.32, 11.8, 7.28], [8.15, 4.89, 4.28], [8.89, 11.51, 3.88], [1.8, 4.19, 13.76], [1.83, 10.62, 2.92], [6.69, 8.76, 12.34], [11.07, 5.28, 13.94], [12.62, 4.71, 6.43], [13.92, 9.71, 2.89], [6.3, 10.65, 9.64], [10.39, 6.54, 5.52], [4.87, 10.97, 1.95], [8.8, 12.22, 8.93], [1.1, 7.01, 13.8], [11.51, 10.05, 9.48]], "P": [[3.6, 7.14, 5.83], [5.02, 10.47, 4.46], [1.84, 10.4, 7.11], [6.85, 9.04, 7.59]], "Zr": [[1.09, 7.47, 1.92], [3.8, 8.3, 3.41], [1.65, 4.37, 1.92], [12.98, 8.8, 5.88], [14.79, 6.62, 7.52], [13.1, 4.93, 9.69], [14.66, 7.37, 10.46], [14.16, 4.83, 0.44], [3.55, 6.2, 0.94], [12.07, 7.32, 8.29], [11.71, 7.24, 11.25], [4.37, 9.42, 6.75], [14.49, 9.61, 8.26], [3.08, 8.98, 0.41], [1.14, 8.6, 5.33], [6.75, 11.21, 6.21], [13.75, 5.28, 12.54], [2.24, 7.95, 8.25], [14.73, 11.27, 5.49], [5.68, 8.25, 0.4]]}}, "density": {"method": "The volume that VASP's r²SCAN gave after the learned potential's quench.", "known_error": "Against 31 measured amorphous metals it was 3% high on average, and its root-mean-square error in a change was 9%.", "g_per_cm3": 2.33}, "resistivity": {"method": "Calculated by the Kubo–Greenwood formula, in r²SCAN without spin, by our plane-wave PAW DFT code, at 500 eV on a shifted 3×3×3 mesh. The formula's delta function is broadened to a half-width of 0.1 eV at 1/e of its height. The conductivity is averaged over the axes. The structure is VASP's relaxed one, with no thermal motion, so the temperature enters only by the Fermi function. Spin–orbit coupling, localisation beyond the cell, and a real sample's impurities, voids and surfaces are left out.", "known_error": "It narrowly missed our bar on 93 measured amorphous metals with under 40% of Mn, Fe and Co. It was about 10% low on average, and the root-mean-square error of the logarithm was 26% (32% among films), against 53% for one constant. By a split made afterwards, the 71 that are based on transition metals give 21% against 28%, with 83% of clearly different pairs in the right order, where our bar is 85%. All ten that measure over 300 µΩ cm came out at 0.4 to 0.7 of that. Only one of the 93 held nitrogen, and none was a boride or phosphide of an early transition metal.", "at_300_k_microohm_cm": 139.0, "at_other_broadenings_microohm_cm": {"0.05 eV": 144.0, "0.2 eV": 138.0, "0.4 eV": 157.0}, "notes_on_the_results": {"cautions": ["Among the checked alloys that were calculated at 100 to 200 µΩ cm, one constant did as well as this method (22%), so a small difference from another such alloy may not be real."]}}, "density_of_states": {"method": "Our sums over the same levels, in r²SCAN without spin, by our plane-wave PAW DFT code, each broadened by exp(−x²/s²) with s = 0.15 eV, and counting both spins.", "known_error": "It wasn't checked against measurements. A measured Sommerfeld coefficient is larger than the bare one, by the electrons' coupling to vibrations and spins.", "at_the_fermi_level_per_ev_and_atom": 1.0}, "notes_on_the_results": {"caution": ["Some or all of this alloy's cells have partly unmixed, into domains about as wide as a cell. So the values can depend on the cell's size, and needn't be a uniform glass's."]}, "run_times": ["r²SCAN ground state and Kubo–Greenwood sums in our DFT code (98 atoms): 482 s on 16 vCPUs (AMD EPYC)."]}